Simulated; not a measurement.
{"formula": "C10H15Cl", "space_group": "P-1", "property": "band gap under pressure", "method": {"name": "r²SCAN+rVV10, from cells of slightly less and more volume with the shape and atoms relaxed, at 0 K", "program": "dft", "known_error": "In our tests of r²SCAN on nine mostly stiff crystals without moments, the gap's dE/d ln V was on average 1.0 eV from the measured one and its dE/dP 7 meV per GPa, though a soft crystal's error per GPa can be many times that."}, "notes": ["Its molecules, chains or layers are only weakly bound to one another, so the modulus, and any slope per GPa, is rough.", "The remaining notes are on the crystal's structure and ground state.", "In a crystal of molecules, the gap in r²SCAN+rVV10 was typically 35 to 45% narrower than by G₀W₀ in our tests."], "caution": "Some of these results are doubtful; see the notes after them.", "structure": {"cell": {"a": 6.336, "b": 6.672, "c": 10.753, "alpha": 90.53, "beta": 91.86, "gamma": 115.23}, "sites": [["C", "2i", 0.005, 0.1077, 0.3374], ["C", "2i", 0.0037, 0.0823, 0.1962], ["C", "2i", 0.0627, 0.5024, 0.316], ["C", "2i", 0.0853, 0.7626, 0.8674], ["C", "2i", 0.0687, 0.4781, 0.1744], ["C", "2i", 0.1517, 0.3472, 0.38], ["C", "2i", 0.2576, 0.1457, 0.1606], ["C", "2i", 0.3205, 0.5407, 0.1379], ["C", "2i", 0.4035, 0.4068, 0.3434], ["C", "2i", 0.4113, 0.3863, 0.2018], ["H", "2i", 0.0028, 0.5879, 0.1292], ["H", "2i", 0.0807, 0.7807, 0.9684], ["H", "2i", 0.0677, -0.0028, 0.3835], ["H", "2i", 0.1067, 0.0906, 0.8317], ["H", "2i", 0.1152, 0.5362, 0.6569], ["H", "2i", 0.1459, 0.3607, 0.4811], ["H", "2i", 0.1738, 0.6735, 0.3469], ["H", "2i", 0.2674, 0.8097, 0.8454], ["H", "2i", 0.2622, 0.1254, 0.0596], ["H", "2i", 0.3276, 0.5268, 0.0366], ["H", "2i", 0.3232, 0.0345, 0.2045], ["H", "2i", 0.4084, 0.5683, 0.8237], ["H", "2i", 0.4319, 0.7134, 0.1659], ["H", "2i", 0.4851, 0.4239, 0.6241], ["H", "2i", 0.4681, 0.2966, 0.3889], ["Cl", "2i", 0.2931, 0.9842, 0.609]], "relaxed_in": "r²SCAN+rVV10", "starting_structure": "a measured one from the Crystallography Open Database"}, "values": {"gap_slope_with_pressure_meV_per_GPa": 25.9, "gap_slope_with_log_volume_eV": -0.29, "least_direct_gap_slope_with_log_volume_eV": 0.54, "hydrostatic_bulk_modulus_GPa": 11.0}, "ground_state": {"method": "r²SCAN+rVV10", "program": "dft", "energy_above_hull_meV_per_atom": 52, "band_gap_eV": 5.56, "magnetic_order": "none"}, "notes_on_the_results": {"notes": ["With 2% less and more volume (steps of 0.02 in ln V), and the shape and atoms relaxed, the pressure changes by +0.24 and −0.20 GPa, which is a bulk modulus of 11.0 GPa. Each 1% of volume changes a by 0.29%, b by 0.40% and c by 0.26%, and the angles too.", "The r²SCAN+rVV10 gap changes by +4 meV when squeezed and by −7 meV when stretched, so dE/d ln V is −0.29 eV and dE/dP is 25.9 meV per GPa.", "The least direct gap changes by −11 meV when squeezed and by +10 meV when stretched, so its dE/d ln V is 0.54 eV and its dE/dP is −49.4 meV per GPa.", "A slope of under 1 eV in the volume is within the method's error, so even its sign is unsure."]}, "run_times": {"this_property": ["r²SCAN+rVV10 relaxation in a fixed cell, 11 runs (52 atoms, 108 k-points): from 23 s (1 step) to 82 s (7 steps) on 16 vCPUs, summing to 8.9 min.", "r²SCAN+rVV10 single point with band energies, 3 runs (52 atoms, 32 k-points): from 17 s (bands at 45 k-points) to 28 s (bands at 62 k-points) on 16 vCPUs (Intel Xeon), summing to 63 s.", "Together these used 2.7 vCPU-hours."]}}